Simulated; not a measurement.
{"formula": "YSc2IrO8", "space_group": "Cmmm", "property": "altermagnetism and spin splitting", "method": {"name": "r²SCAN", "program": "dft", "known_error": "Its classing of a given order agreed with a second analysis for all 137 antiferromagnets in our tests, so it is as sure as the calculated order and structure."}, "notes": ["These values belong to the calculated collinear order, which may well not be the real one, and another order would have others.", "The values leave out spin–orbit coupling.", "The remaining notes are on the crystal's structure and ground state.", "Without a U, r²SCAN can turn an insulating oxide or halide with moments into a metal.", "The magnetic orders were compared without spin–orbit coupling, which is strong on Ir, and can change which is lowest.", "r²SCAN can give a metal moments that are too large, or that the real one lacks, and can choose the wrong order."], "values": {"is_altermagnet": false, "largest_spin_moment_within_a_sphere_μB": 0.76}, "structure": {"cell": {"a": 6.802, "b": 6.812, "c": 6.48}, "sites": [["Y", "2a", 0, 0, 0], ["Sc", "4l", 0, 0.5, 0.2427], ["Ir", "2d", 0, 0, 0.5], ["O", "4i", 0, 0.3161, 0], ["O", "4j", 0, 0.2788, 0.5], ["O", "8o", 0.1939, 0, 0.2895]], "relaxed_in": "r²SCAN", "starting_structure": "a calculated one from the Alexandria database"}, "ground_state": {"method": "r²SCAN", "program": "dft", "energy_above_hull_meV_per_atom": 111, "magnetic_order": "antiferromagnetic"}, "notes_on_the_results": {"notes": ["In the calculated order, spins are parallel out to 4.81 Å, and opposed in all of the Ir–Ir pairs at 6.48 Å and in none at 6.81 Å. The real crystal's pattern can be another.", "It isn't an altermagnet, since a translation takes one spin's atoms to the other's, which makes the two spins' bands the same at every k-point. None of the orders that were searched is one."]}}